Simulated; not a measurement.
{"formula": "Sr5SeS4", "space_group": "C2/m", "property": "point defect", "of": {"defect": "Se vacancy"}, "method": {"name": "DD-RSH-CAM supercell at one k-point, with the atoms held where r²SCAN+rVV10 left them after a search in PBEsol, and corrected for its size", "program": "VASP 6.6.1, with our DFT code for the band gap and the permittivities, and pydefect 0.10.1 for the correction", "known_error": "Seven anion vacancies' levels were 0.2 eV from measured ones on average."}, "notes": ["Charges from +2 to 0 were calculated, in a supercell of 50 atoms whose images lie 10.5 Å apart. There, at one mean-value k-point, away from Γ, VASP relaxed six defect structures with PBEsol, and then, with r²SCAN+rVV10, the best at each charge that the defect held. A relaxation stops, often at its first step in the second functional, once it is predicted to gain under 4 meV more in the first or 8 meV in the second, and that gain is counted. One that runs out of steps may have up to 50 meV left. The size correction (after Kumagai and Oba) uses a static permittivity of 10.3.", "The remaining notes are on the crystal's structure and ground state.", "The gap in r²SCAN+rVV10 is typically 20 to 30% too narrow, by our tests."], "caution": "Some of these results are doubtful; see the notes after them.", "structure": {"cell": {"a": 14.216, "b": 4.285, "c": 10.502, "beta": 119.5}, "sites": [["Sr", "2a", 0, 0, 0], ["Sr", "4i", 0.2019, 0, 0.8045], ["Sr", "4i", 0.3969, 0, 0.6034], ["Se", "2c", 0, 0, 0.5], ["S", "4i", 0.2007, 0, 0.2981], ["S", "4i", 0.4008, 0, 0.0996]], "relaxed_in": "r²SCAN+rVV10", "starting_structure": "a calculated one from the Alexandria database"}, "values": {"host_band_gap_eV": 4.07, "stable_charges": [2, 1, 0], "further_charges_may_be_stable": true, "transition_levels": [{"charges": "+2/+1", "above_valence_band_eV": 2.09, "below_conduction_band_eV": 1.98}, {"charges": "+1/0", "above_valence_band_eV": 3.26, "below_conduction_band_eV": 0.81}]}, "ground_state": {"method": "r²SCAN+rVV10", "program": "our DFT code", "energy_above_hull_meV_per_atom": 5, "magnetic_order": "none"}, "notes_on_the_results": {"notes": ["VASP then ran DD-RSH-CAM on three of the defect's structures and on the perfect cell, with the atoms held. Those are the states that were stable in r²SCAN or might become so, and the hybrid hasn't tested any other charge. The valence-band top is the perfect cell's highest level, moved by r²SCAN's step from its k-point to the true top, and the gap of 4.1 eV is DD-RSH-CAM's by our DFT code. DD-RSH-CAM's share of exact exchange falls from 100% at short range to 23% at long range, which is the inverse of the crystal's electronic permittivity, and is half way between at 0.4 Å.", "As the Fermi level rises through the gap, the defect's charge goes from +2 to +1, then 0. (+2/+1) lies 2.09 eV above the valence-band top and 1.98 eV below the conduction-band bottom. (+1/0) lies 3.26 eV above the valence-band top and 0.81 eV below the conduction-band bottom. No negative state was found to be stable in the gap.", "Counting from the valence-band top, the study from r²SCAN+rVV10's energies, in HSE06's gap of 3.3 eV, has (+2/+1) at 1.48 eV; (+1/0) at 2.79 eV. That puts (+2/+1) 1.81 eV and (+1/0) 0.51 eV below HSE06's conduction-band bottom.", "At a charge of +2, its 6 nearest Sr (at first 3.08 Å away) move about 0.2 Å outwards. At a charge of +1, with one unpaired electron and 66% of the atoms' spin on six Sr, its 6 nearest Sr (at first 3.08 Å away) move about 0.05 Å outwards. At a charge of 0, its 6 nearest Sr (at first 3.08 Å away) move about 0.05 Å inwards.", "No run was made at a negative charge, since the search stops where PBEsol shows no level of the defect's own for more electrons, so such a state isn't ruled out."]}, "run_times": {"this_property": ["Our DFT code, r²SCAN DFPT permittivity and Born charges with their ground state (10 atoms, 36 k-points, further k-points of its own for the field's response): 18 s on 16 vCPUs (AMD EPYC).", "Our DFT code, RPA@r²SCAN dielectric matrix at one q-point with its ground state (10 atoms, 3 k-points, 1,161 empty bands, 150 eV screening cutoff): 21 s on 16 vCPUs (Intel Xeon).", "Our DFT code, DD-RSH-CAM single point (10 atoms, 36 k-points): 36 s on 16 vCPUs (AMD EPYC).", "Our DFT code, DD-RSH-CAM's screened stand-in single point with band energies (10 atoms, 36 k-points, bands at 1 k-point): 63 s on 16 vCPUs (AMD EPYC).", "Our DFT code, r²SCAN single point, 2 runs (10 atoms): 6 s (36 k-points) and 16 s (144 k-points) on 4 vCPUs (AMD EPYC).", "Our DFT code, r²SCAN single point with band energies (10 atoms, 36 k-points, bands at 86 k-points): 8 s on 16 vCPUs (AMD EPYC).", "Our DFT code, r²SCAN single point with band energies (10 atoms, 36 k-points, bands at 33 k-points): 13 s on 4 vCPUs (AMD EPYC).", "Our DFT code, HSE06 single point with band energies (10 atoms, 36 k-points, bands at 1 k-point): 43 s on 16 vCPUs (Intel Xeon).", "Our DFT code, r²SCAN single point with band energies (10 atoms, 81 k-points, bands at 4 k-points): 12 s on 4 vCPUs (Intel Xeon).", "Our DFT code, r²SCAN DFPT Γ-point phonons, permittivity and Born charges with their ground state (10 atoms, 36 k-points, further k-points of its own for the field's response): 22 s on 16 vCPUs (Intel Xeon).", "pydefect, finite-size charge corrections, 8 runs: 2 to 3 s each on 4 vCPUs (AMD EPYC), summing to 18 s.", "Its runs, timed or not, include those on the perfect crystal, and the semilocal search for the defect's structures."]}}